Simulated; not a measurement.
{"material": "amorphous Ge₂₈Se₅₃S₁₉", "family": "infrared chalcogenide glasses", "design": {"base": "Se", "second": "Ge", "second_percent": 28, "third": "S", "third_percent": 19, "fourth": null, "fourth_percent": 0}, "nominal_atomic_percent": {"Ge": 28.0, "S": 19.0, "Se": 53.0}, "method": "One cell of this glass, which learned potentials quenched from the melt and DFT then relaxed. One cell's values scatter about the glass's. The melts were cooled under a load, which was chosen to bring six trial glasses near their measured densities. So fast a quench leaves more disorder than a real glass has, and the composition may really crystallise or unmix. VASP then calculated the cells in r²SCAN+rVV10 at one k-point, without spin. A cell counts as relaxed if no force is over 0.15 eV/Å. A learned potential proposes how the ions follow a strain or a field, and directions in which it slides are pinned. That can leave one cell's modulus a fifth too high. The moduli are Voigt's averages, an upper bound. Neighbours are counted within 0.4 Å of the sum of their covalent radii but not across four-membered rings, and their means are over the atoms. The mean bond length averages each kind of bond's median. The formation energy is from the elements' crystals and molecules, whose runs had their own cutoff and k-meshes, with no correction. The electrons' responses are plain r²SCAN's. The spectrum is of independent electrons on a finer mesh, with the empty bands raised by HSE06's shift. Tauc's line is fitted where α is 100,000 to 400,000 per cm. The index is at 1550 nm, from that spectrum alone. The index leaves out the defects' absorption, below the Tauc gap or under 0.25 eV in r²SCAN. A nearly gapless cell's index can be a fifth from the others'.", "check_against_measurements": {"summary": "Against measurements on chalcogenide films and glasses, this method's mean error, and its root-mean-square error in a change, were: density 3% low and 4% (32 cases, and 1 with no value); Young's modulus 14% low and 20% (32 cases); index 7% high and 11% (18 cases); dielectric constant κ 4% high and 24% (8 cases, and 2 with no value); Tauc gap 22% low and 29% (27 cases). Over amorphous materials of all sorts, they were 1% high and 2% for 50 bond lengths, and 1% high and 13% for 53 coordination numbers. Between like materials the Tauc gap did no better than predicting no change. There were too few cases to judge dielectric constant κ. No formation energy or thermal conductivity was compared.", "properties": {"density": {"bar": "met", "least_change_taken_as_resolved": "10%"}, "Young's modulus": {"bar": "missed, with an error in a change of 20%, against a bar of 13% and 44% for predicting no change", "least_change_taken_as_resolved": "22%"}, "refractive index": {"bar": "missed, with an error in a change of 11%, against a bar of 3.5% and 22% for predicting no change", "least_change_taken_as_resolved": "13%"}, "mean bond length": {"bar": "missed, with an error in a change of 2.7% among films, against a bar of 2% and 22% for predicting no change", "least_change_taken_as_resolved": "4%"}, "mean coordination number": {"bar": "missed, with an error in a change of 13% (15% among films), against a bar of 10% and 69% for predicting no change", "least_change_taken_as_resolved": "17%"}}, "failed": {"Tauc gap, between like materials": "an error in a change of 29%, against a bar of 9% and 24% for predicting no change"}}, "atoms_in_the_cell": {"Ge": 28, "S": 19, "Se": 53}, "density_g_per_cm3": 3.862, "youngs_modulus_gpa": 14.147, "mean_coordination": 2.56, "mean_bond_length_angstrom": 2.335, "formation_energy_ev_per_atom": -0.198, "static_dielectric_constant": 7.15, "refractive_index": 2.346, "tauc_gap_ev": 1.953, "bulk_modulus_gpa": 11.357, "shear_modulus_gpa": 5.473, "electronic_dielectric_constant": 5.498, "hse06_gap_between_levels_at_gamma_ev": 2.173, "failures": [], "structure_from_the_learned_potential": {"cubic_cell_side_angstrom": 14.351, "positions_angstrom": {"Ge": [[2.494, 12.757, 0.811], [7.941, 9.677, 5.789], [0.82, 9.84, 2.543], [4.954, 6.419, 9.443], [2.889, 0.043, 6.041], [2.398, 6.904, 3.615], [10.028, 9.419, 12.461], [9.69, 3.82, 0.757], [5.534, 2.985, 8.53], [3.933, 12.799, 11.823], [9.742, 11.469, 0.77], [10.881, 3.307, 6.558], [10.664, 6.206, 12.66], [10.563, 14.315, 4.88], [13.24, 5.562, 5.37], [11.951, 12.996, 12.344], [6.7, 3.948, 0.593], [12.706, 12.79, 6.494], [5.699, 7.131, 2.176], [6.875, 9.872, 2.338], [6.336, 0.51, 10.788], [0.58, 13.824, 12.557], [3.767, 0.652, 3.198], [7.608, 8.575, 8.411], [8.754, 2.333, 9.362], [0.948, 11.66, 7.727], [1.656, 6.808, 9.898], [10.537, 7.27, 6.81]], "S": [[4.359, 13.268, 1.906], [8.883, 7.524, 12.283], [10.643, 5.798, 0.51], [8.26, 3.415, 13.443], [8.523, 0.838, 11.004], [5.181, 2.448, 10.656], [1.537, 0.28, 0.079], [7.828, 10.702, 7.785], [10.814, 9.642, 0.2], [4.865, 9.135, 1.676], [13.056, 3.462, 6.133], [6.921, 7.781, 6.431], [7.252, 1.777, 7.753], [3.141, 6.861, 8.229], [0.844, 12.014, 2.136], [10.147, 11.618, 2.957], [4.935, 11.677, 10.163], [12.765, 7.033, 7.001], [5.656, 13.952, 12.686]], "Se": [[6.067, 8.375, 10.18], [1.025, 3.734, 11.971], [1.191, 8.611, 0.513], [2.969, 12.1, 6.572], [10.961, 2.02, 8.558], [9.693, 2.141, 4.872], [1.231, 5.301, 4.966], [8.747, 4.621, 10.016], [4.61, 6.121, 4.059], [0.176, 8.605, 9.476], [13.026, 0.725, 11.903], [7.399, 11.287, 0.495], [2.202, 14.097, 10.848], [3.586, 3.267, 7.239], [7.925, 7.773, 2.706], [9.128, 13.586, 3.152], [3.162, 11.238, 13.441], [12.883, 9.465, 3.024], [0.374, 4.726, 9.994], [12.011, 9.271, 11.204], [8.076, 3.955, 2.524], [11.767, 5.987, 3.56], [13.626, 10.61, 6.4], [13.904, 11.701, 12.755], [2.223, 1.477, 7.828], [2.221, 9.149, 4.308], [1.77, 10.344, 9.534], [5.14, 2.204, 0.298], [5.077, 0.393, 5.163], [13.697, 4.667, 13.485], [11.405, 2.137, 0.832], [8.849, 11.265, 11.513], [5.634, 13.436, 8.995], [6.691, 11.072, 4.385], [10.361, 12.913, 6.789], [10.452, 13.5, 14.117], [9.768, 7.759, 8.993], [10.866, 4.391, 11.158], [5.622, 5.993, 0.115], [3.74, 2.745, 2.086], [12.871, 14.057, 4.484], [13.223, 7.235, 2.246], [2.857, 7.152, 11.922], [10.737, 12.128, 10.424], [14.036, 13.607, 8.311], [10.194, 9.061, 5.255], [9.523, 5.208, 6.094], [12.696, 7.484, 12.567], [6.422, 5.143, 8.112], [13.411, 3.336, 1.013], [4.214, 5.298, 11.401], [2.27, 6.648, 1.24], [1.613, 0.661, 4.134]]}}, "structure_relaxed_by_dft": {"cubic_cell_side_angstrom": 14.32, "positions_angstrom": {"Ge": [[2.481, 12.747, 0.793], [7.932, 9.67, 5.783], [0.817, 9.855, 2.542], [4.958, 6.39, 9.419], [2.875, 0.058, 6.05], [2.392, 6.918, 3.634], [9.968, 9.375, 12.491], [9.621, 3.841, 0.735], [5.551, 2.965, 8.51], [3.939, 12.772, 11.778], [9.737, 11.422, 0.802], [10.892, 3.324, 6.545], [10.61, 6.165, 12.631], [10.52, 14.291, 4.865], [13.228, 5.57, 5.375], [11.936, 12.946, 12.31], [6.626, 3.931, 0.533], [12.685, 12.755, 6.478], [5.664, 7.101, 2.164], [6.844, 9.851, 2.338], [6.374, 0.478, 10.77], [0.596, 13.802, 12.488], [3.756, 0.657, 3.194], [7.604, 8.553, 8.414], [8.774, 2.298, 9.329], [0.982, 11.612, 7.722], [1.641, 6.746, 9.84], [10.516, 7.283, 6.779]], "S": [[4.349, 13.219, 1.914], [8.831, 7.469, 12.212], [10.591, 5.818, 0.526], [8.216, 3.454, 13.353], [8.571, 0.789, 10.975], [5.197, 2.406, 10.637], [1.564, 0.314, 0.039], [7.822, 10.69, 7.789], [10.755, 9.545, 0.274], [4.833, 9.117, 1.67], [13.076, 3.469, 6.169], [6.934, 7.753, 6.423], [7.264, 1.746, 7.719], [3.154, 6.85, 8.182], [0.787, 12.026, 2.08], [10.082, 11.581, 3.006], [4.943, 11.658, 10.102], [12.744, 7.037, 7.018], [5.691, 13.879, 12.668]], "Se": [[6.045, 8.359, 10.17], [0.98, 3.706, 11.904], [1.217, 8.652, 0.515], [3.005, 12.076, 6.57], [10.991, 2.021, 8.538], [9.744, 2.179, 4.811], [1.228, 5.27, 4.924], [8.75, 4.589, 9.973], [4.594, 6.088, 4.058], [0.188, 8.597, 9.528], [12.993, 0.738, 11.887], [7.383, 11.269, 0.499], [2.239, 14.11, 10.795], [3.61, 3.283, 7.219], [7.901, 7.75, 2.683], [9.016, 13.522, 3.205], [3.133, 11.213, 13.392], [12.847, 9.456, 3.019], [0.336, 4.681, 9.908], [11.952, 9.326, 11.23], [7.963, 3.928, 2.492], [11.737, 5.983, 3.579], [13.601, 10.565, 6.424], [13.914, 11.648, 12.625], [2.2, 1.532, 7.809], [2.186, 9.157, 4.34], [1.848, 10.273, 9.494], [5.042, 2.202, 0.237], [5.07, 0.418, 5.175], [13.784, 4.727, 13.532], [11.346, 2.175, 0.812], [8.784, 11.265, 11.607], [5.617, 13.435, 8.953], [6.619, 11.031, 4.397], [10.344, 12.934, 6.81], [10.532, 13.441, 14.159], [9.788, 7.768, 8.977], [10.838, 4.307, 11.179], [5.552, 5.987, 0.086], [3.667, 2.731, 2.052], [12.807, 13.945, 4.415], [13.181, 7.226, 2.237], [2.808, 7.062, 11.884], [10.653, 12.066, 10.444], [14.059, 13.59, 8.265], [10.17, 9.057, 5.184], [9.51, 5.209, 6.082], [12.632, 7.452, 12.515], [6.454, 5.122, 8.094], [13.36, 3.369, 1.028], [4.211, 5.232, 11.356], [2.29, 6.693, 1.266], [1.602, 0.669, 4.13]]}}, "run_times": ["melt and quench on a learned NEP in LAMMPS, and an anneal on PET-MAD-S 1.6, 6 runs (100 atoms): 945 to 1,337 s each on 4 vCPUs (AMD EPYC).", "r²SCAN+rVV10 relaxation in VASP, 6 runs (100 atoms): 369 to 2,023 s each on 16 vCPUs (AMD EPYC, Intel Xeon).", "r²SCAN response to a field in VASP, 4 runs (100 atoms): 1,063 to 2,939 s each on 16 vCPUs (AMD EPYC, Intel Xeon).", "r²SCAN+rVV10 force constants in VASP, 4 runs (100 atoms): 485 to 944 s each on 16 vCPUs (AMD EPYC, Intel Xeon).", "r²SCAN+rVV10 elastic constants in VASP, 6 runs (100 atoms): 754 to 1,722 s each on 16 vCPUs (AMD EPYC, Intel Xeon).", "HSE06 levels in VASP, 4 runs (100 atoms): 149 to 289 s each on 16 vCPUs (AMD EPYC, Intel Xeon).", "r²SCAN optical spectrum in VASP, 4 runs (100 atoms): 413 to 881 s each on 16 vCPUs (AMD EPYC, Intel Xeon)."]}